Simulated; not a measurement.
{"formula": "Sc5Mg2Pd2Ga", "space_group": "P4/mbm", "property": "relaxed structure and formation energy", "method": {"name": "r²SCAN", "program": "dft", "known_error": "On alloys and other crystals with few anions or none in our tests, it missed measured formation enthalpies by 0.05 eV per atom and volumes by 1.5% on average. Its competing phases and elements may have used any of our builds. Put on one zero, their energies agreed within 0.13 meV per atom in nine of ten, but about one magnetic run in fifty ended in another state."}, "notes": ["A learned potential took the relaxation's first steps, and DFT finished it. No distortion of lower symmetry was looked for, except any that an order of spins or orbitals brings, so the crystal may be unstable against one.", "The hull is built from a list of measured and predicted phases of these elements, in the same method. Most of those were relaxed by a learned potential and then loosely by DFT, which in a few left the potential's cell as it was.", "In our tests the cohesive energies of 22 transition metals missed by 0.4 eV per atom on average, and a compound carries its elements' errors in proportion.", "The states at the Fermi level are averaged over about 0.1 eV.", "A label such as Sc1 counts that element's sites, in the structure's order.", "The formation energy is relative to hcp Sc (ferromagnetic in r²SCAN, unlike the real metal; the moments lower that metal by about 40 meV per Sc atom), hcp Mg, fcc Pd (ferromagnetic in r²SCAN, unlike the real metal; the moments lower that metal by about 10 meV per Pd atom) and α-Ga.", "Our list of phases has no other structure of this formula, so none was compared."], "structure": {"cell": {"a": 11.255, "c": 3.365}, "sites": [["Sc", "2c", 0, 0.5, 0.5], ["Sc", "8j", 0.0653, 0.1966, 0.5], ["Mg", "4g", 0.1752, 0.6752, 0], ["Pd", "4g", 0.3693, 0.8693, 0], ["Ga", "2a", 0, 0, 0]], "relaxed_in": "r²SCAN", "before_relaxation": {"source": "a calculated one from the Alexandria database", "space_group": "P4/mbm", "cell": {"a": 11.307, "c": 3.368}, "sites": [["Sc", "2c", 0, 0.5, 0.5], ["Sc", "8j", 0.0648, 0.1964, 0.5], ["Mg", "4g", 0.1757, 0.6757, 0], ["Pd", "4g", 0.3688, 0.8688, 0], ["Ga", "2a", 0, 0, 0]]}}, "values": {"formation_energy_eV_per_atom": -0.514, "energy_above_hull_meV_per_atom": 43, "cohesive_energy_eV_per_atom": 3.97, "band_gap_eV": 0.0, "states_at_fermi_level_per_eV_per_atom": 0.79, "unenhanced_sommerfeld_coefficient_mJ_per_K2_per_mol_of_atoms": 1.87, "density_g_per_cm3": 4.33, "volume_Å3_per_atom": 21.31, "magnetic_order": "none", "dimensions_of_bonding": 3, "is_polar": false, "nearest_neighbours_Å": {"Sc–Pd": 2.67, "Sc–Ga": 2.87, "Mg–Pd": 3.09}, "neighbours": {"Sc1": "4 Pd at 2.67 Å, 4 Mg at 3.26 Å and 6 Sc (2 at 3.36 and 4 at 3.49 Å)", "Sc2": "2 Pd at 2.67 Å, 2 Ga at 2.87 Å, 5 Sc (2 at 3.30, 2 at 3.36 and 1 at 3.49 Å) and 4 Mg (2 at 3.38 and 2 at 3.50 Å)", "Mg": "3 Pd (1 at 3.09 and 2 at 3.48 Å), 10 Sc (2 at 3.26, 4 at 3.38 and 4 at 3.50 Å) and 2 Mg at 3.36 Å", "Pd": "6 Sc at 2.67 Å, 3 Mg (1 at 3.09 and 2 at 3.48 Å) and 2 Pd at 3.36 Å", "Ga": "8 Sc at 2.87 Å [cube]"}, "shortest_distances_of_other_pairs_Å": {"Ga–Ga": 3.36}, "lowest_mixture_of_other_formulas": [{"formula": "Sc5Mg4Pd2", "space_group": "Pbam", "share_of_atoms": 0.428, "formation_energy_eV_per_atom": -0.387, "structure_is_by_analogy": true}, {"formula": "Sc3Ga2", "space_group": "I4/mcm", "share_of_atoms": 0.25, "formation_energy_eV_per_atom": -0.643, "structure_is_from": "the Materials Project"}, {"formula": "Sc2MgPd2", "space_group": "P4/mbm", "share_of_atoms": 0.222, "formation_energy_eV_per_atom": -0.738, "structure_is_from": "OQMD"}, {"formula": "Sc2Pd", "space_group": "Fd-3m", "share_of_atoms": 0.1, "formation_energy_eV_per_atom": -0.662, "structure_is_from": "the Materials Project"}], "energy_above_that_mixture_meV_per_atom": 43}, "notes_on_the_results": {"notes": ["No lower state came from starting with parallel or opposed spins."]}, "run_times": {"relaxation_and_ground_state": ["The learned potential PET-MAD, first guess at the structure, which DFT may not use (20 atoms): 12 s on 4 vCPUs (AMD EPYC).", "r²SCAN single point, 2 runs (20 atoms): 17 s (108 k-points, light settings) and 65 s (20 k-points, spin-polarised) on 4 vCPUs.", "r²SCAN single point, 9 runs: from 16 s (20 atoms, 108 k-points, spin-polarised, light settings) to 58 s (40 atoms, 54 k-points, spin-polarised, light settings) on 16 vCPUs (Intel Xeon), summing to 4.8 min.", "r²SCAN relaxation, 2 runs (20 atoms, 4 steps): 23 s (108 k-points) and 35 s (256 k-points) on 16 vCPUs (Intel Xeon).", "r²SCAN single point with band energies (20 atoms, 108 k-points, bands at 84 k-points): 30 s on 16 vCPUs (Intel Xeon).", "Together these used 1.8 vCPU-hours."]}}